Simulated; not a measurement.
{"formula": "CsClO3", "space_group": "R3m", "property": "Seebeck coefficient against doping and temperature", "of": {"carriers": "holes"}, "method": {"name": "Boltzmann equation at a constant relaxation time, on r²SCAN's bands with spin–orbit coupling", "program": "The DFT code and BoltzTraP2 26.3.1", "known_error": "In our only tests with gaps over 1 eV in r²SCAN, on three oxides and TiCoSb, whose gaps reach 2.2 eV, it fell short of all 14 measured coefficients, typically by a third."}, "notes": ["BoltzTraP2 interpolated the bands from 118 k-points that symmetry leaves distinct, and misses further points near the edges by about 1 meV.", "Each mass is that of one parabolic band with as many holes and the same conductivity or Seebeck coefficient.", "The values without an axis are for grains of all orientations side by side.", "While one sign of carrier conducts, the coefficient depends on how the relaxation time changes with energy, and not on its length. The second set of values has scattering in proportion to the density of states, which in doped crystals missed measurements by more, nearly always falling short, and sometimes had the wrong sign.", "Doping only moves the Fermi level in the static crystal's bands, which is crude at 10²¹ per cm³. Phonon drag and polarons are left out, and whether the crystal can be so doped or so heated isn't calculated.", "The remaining notes are on the crystal's structure and ground state.", "The gap in r²SCAN is typically 20 to 30% too narrow, by our tests."], "caution": "Some of these results are doubtful; see the notes after them.", "values": {"net_doping_per_cm3": [1e+18, 1e+19, 1e+20, 1e+21], "seebeck_coefficient_microvolt_per_K": {"300 K": [674, 476, 282, 113], "600 K": [764, 566, 368, 178], "900 K": [808, 610, 412, 216]}, "seebeck_coefficient_with_scattering_by_density_of_states_microvolt_per_K": {"300 K": [610, 412, 219, 55], "600 K": [701, 502, 305, 116], "900 K": [753, 555, 357, 162]}, "seebeck_coefficient_by_axis_microvolt_per_K": {"a": {"300 K": [680, 482, 288, 123], "600 K": [782, 583, 386, 199], "900 K": [829, 631, 433, 238]}, "c": {"300 K": [671, 473, 278, 107], "600 K": [752, 554, 356, 164], "900 K": [792, 594, 395, 198]}}, "conductivity_over_relaxation_time_1e18_per_ohm_m_s": {"300 K": [0.0068, 0.068, 0.67, 5.6], "600 K": [0.0046, 0.046, 0.46, 4.0], "900 K": [0.0031, 0.031, 0.31, 2.8]}, "conductivity_over_relaxation_time_by_axis_1e18_per_ohm_m_s": {"a": {"300 K": [0.0038, 0.037, 0.37, 3.2], "600 K": [0.0028, 0.028, 0.28, 2.5], "900 K": [0.0021, 0.021, 0.2, 1.9]}, "c": {"300 K": [0.013, 0.13, 1.3, 10], "600 K": [0.0083, 0.083, 0.82, 6.9], "900 K": [0.0052, 0.052, 0.52, 4.6]}}, "fermi_level_below_the_valence_band_top_eV": {"300 K": [-0.14, -0.08, -0.02, 0.07], "600 K": [-0.35, -0.23, -0.11, 0.02], "900 K": [-0.58, -0.41, -0.23, -0.04]}, "conductivity_mass_in_electron_masses": {"300 K": [4.1, 4.1, 4.2, 5.0], "600 K": [6.1, 6.1, 6.2, 7.1], "900 K": [9.0, 9.0, 9.1, 10]}, "seebeck_mass_in_electron_masses": {"300 K": [4.1, 4.1, 4.1, 4.2], "600 K": [4.1, 4.1, 4.1, 4.0], "900 K": [3.8, 3.8, 3.8, 3.7]}, "highest_power_factor_over_relaxation_time_1e10_W_per_m_K2_s": {"300 K": 7.7, "600 K": 13, "900 K": 13}, "doping_at_that_power_factor_per_cm3": {"300 K": 5e+20, "600 K": 1e+21, "900 K": 1e+21}, "seebeck_coefficient_at_that_power_factor_microvolt_per_K": {"300 K": 152, "600 K": 182, "900 K": 216}, "gap_of_these_bands_eV": 5.77}, "structure": {"cell": {"a": 6.434, "c": 8.211}, "sites": [["Cs", "3a", 0, 0, 0], ["Cl", "3a", 0, 0, 0.4644], ["O", "9b", 0.1241, 0.8759, 0.3953]], "relaxed_in": "r²SCAN", "starting_structure": "a measured one from the Crystallography Open Database"}, "ground_state": {"method": "r²SCAN", "program": "dft", "energy_above_hull_meV_per_atom": 90, "magnetic_order": "none"}, "notes_on_the_results": {"notes": ["The bands have a gap of 5.77 eV, against a gap of 5.79 eV without spin–orbit coupling.", "Within 0.3 eV of their top, the valence bands have maxima at the zone-boundary point k = (0, 0, 1.5) (one valley). Here k is in the reciprocal axes of the conventional cell. Valleys with a barrier of under 15 meV between them count as one.", "The highest power factor is sought among the dopings of 10¹⁷ to 10²¹ per cm³ that give the coefficient the carriers' own sign, and leave the Fermi level within 0.5 eV of the gap. At 900 K it is still rising at one of those limits."]}, "run_times": {"this_property": ["r²SCAN+SOC single point with band energies (5 atoms, 108 k-points, bands at 58 k-points): 14 s on 4 vCPUs (Intel Xeon).", "r²SCAN+SOC single point with band energies (5 atoms, 108 k-points, bands at 84 k-points): 11 s on 16 vCPUs (Intel Xeon).", "BoltzTraP2, band interpolation and Boltzmann transport (5 atoms, 10 bands, 118 irreducible k-points): 6 s on 4 vCPUs (Intel Xeon).", "BoltzTraP2, band interpolation and search for valleys (5 atoms, 10 bands, 118 irreducible k-points): 3 s on 4 vCPUs (Intel Xeon).", "Together these used 4.5 vCPU-minutes."]}}